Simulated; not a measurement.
{"formula": "K3Sc3TiS8", "space_group": "R-3m", "property": "refractive index and optical absorption", "method": {"name": "r²SCAN by independent particles, moved to HSE06's gap, without excitons, local fields, phonons or spin–orbit coupling", "program": "dft", "known_error": "In our tests on 54 crystals with direct gaps over 1.2 eV, it missed the refractive index measured below the gap by 3% on average, while Abbe numbers were about a quarter too high, and absorption near the edge was often only half the measured."}, "notes": ["The onsets share the error of HSE06's gap. In our tests on 150 semiconductors to which it gave 1 to 4 eV, HSE06 missed the measured gap by 0.3 eV on average, and was up to about 1 eV too narrow in ionic ones.", "The remaining notes are on the crystal's structure and ground state.", "The gap in r²SCAN is typically 20 to 30% too narrow, by our tests."], "caution": "Some of these results are doubtful; see the notes after them.", "values": {"refractive_index_at_long_wavelengths": 2.39, "electronic_permittivity": 5.73, "refractive_index_at_589_nm": 2.85, "refractive_index_at_589_nm_by_polarisation": {"across c": 3.06, "along c": 2.38}, "birefringence_at_long_wavelengths": 0.264, "birefringence_at_589_nm": 0.679, "abbe_number": null, "onset_of_direct_absorption_at_1_per_μm_eV": 2.08, "onset_above_band_gap_eV": 0.08, "onset_of_direct_absorption_at_10_per_μm_eV": 2.73, "direct_absorption_at_589_nm_per_μm": 1.8, "efficiency_of_an_ideal_solar_cell_0.5_μm_thick_by_direct_absorption_percent": 20.4}, "structure": {"cell": {"a": 7.452, "c": 22.243}, "sites": [["K", "9d", 0.5, 0, 0.5], ["Sc", "9e", 0.5, 0, 0], ["Ti", "3a", 0, 0, 0], ["S", "6c", 0, 0, 0.2693], ["S", "18h", 0.1597, 0.8403, 0.0619]], "relaxed_in": "r²SCAN", "starting_structure": "a calculated one from the Alexandria database"}, "ground_state": {"method": "r²SCAN", "program": "dft", "energy_above_hull_meV_per_atom": 4, "magnetic_order": "none"}, "notes_on_the_results": {"notes": ["Every transition is moved up by 0.71 eV, which makes the least direct gap 2.00 eV, as in HSE06. That is also its band gap.", "The transition across r²SCAN's least direct gap, at Γ, is weak: its Kane energy 2|p|²/m is 0.06 eV, as a mean over polarisations (0.08 across c and 0.00 along c). That is summed over the 2 transitions within about 0.03 eV of the lowest. The first transition at that point whose mean Kane energy is 1 eV or more lies 1.10 eV higher.", "Some polarisation reaches 1 per μm at 2.07 eV, and at 2.55 eV all of them do, a spread of 0.48 eV. By axis, it is first reached at 2.07 eV across c and 2.55 eV along c.", "Up to 9 eV, the mean ε₂, smoothed by 0.1 eV, has peaks of 4.8 at 3.3 eV, 5.5 at 4.2 eV, 5.3 at 5.0 eV and 7.6 at 5.9 eV.", "Light of 589 nm lies above the direct gap, so the index there is the real part of a complex one, which we haven't tested and which can change fast with the wavelength. The mean index rises by 0.1331 from 656 to 486 nm, for an Abbe number of 13.9, which doesn't count, since the crystal absorbs at or near those wavelengths.", "Sunlight (AM1.5G) offers 14.5 mA/cm² above the band gap of 2.00 eV, of which a film 500 nm thick on a mirror, with no reflection at its front, absorbs 13.0. With only the radiative loss of a perfect absorber with that gap, a film's efficiency would be 20.4%."]}, "run_times": {"this_property": ["HSE06 single point with band energies (15 atoms, 50 k-points, bands at 2 k-points): 26 s on 16 vCPUs (Intel Xeon).", "r²SCAN single point with independent-particle optics (15 atoms, 4×4×4 k-mesh, 146 bands, k·p interpolation between the k-points): 49 s on 4 vCPUs (Intel Xeon).", "r²SCAN single point with independent-particle optics (15 atoms, 4×4×4 k-mesh, 1 k-point for the optics, 43 empty bands): 20 s on 4 vCPUs (Intel Xeon).", "Together these used 12 vCPU-minutes."]}}